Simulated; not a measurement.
{"formula": "Li3AgBr4", "space_group": "Pmn2_1", "property": "band gap", "method": {"name": "HSE06, without phonons or spin–orbit coupling, but for the values that name the coupling", "program": "dft"}, "structure": {"cell": {"a": 8.37, "b": 7.235, "c": 6.762}, "sites": [["Li", "2a", 0, 0.171, 0], ["Li", "4b", 0.2492, 0.6661, 0.0017], ["Ag", "2a", 0, 0.8345, 0.4986], ["Br", "2a", 0, 0.1861, 0.6294], ["Br", "2a", 0, 0.8379, 0.0994], ["Br", "4b", 0.2377, 0.3412, 0.1307]], "relaxed_in": "r²SCAN+rVV10", "starting_structure": "a calculated one from the Alexandria database"}, "values": {"band_gap_eV": 4.69, "gap_type": "direct", "valence_top_at": "Γ", "conduction_bottom_at": "Γ", "least_direct_gap_eV": 4.69, "band_gap_with_spin_orbit_eV": 4.63}, "ground_state": {"method": "r²SCAN+rVV10", "program": "dft", "energy_above_hull_meV_per_atom": 28, "band_gap_eV": 3.81, "magnetic_order": "none"}, "notes_on_the_results": {"notes": ["The gap with spin–orbit coupling is HSE06's, less the 0.06 eV that the coupling takes from the gap in r²SCAN on this structure."], "on_the_method": {"known_error": "In our tests on ten ionic halides to which it gave 4 to 6 eV, HSE06 was 1.1 to 2.6 eV narrower than the measured band gap."}}, "run_times": {"this_property": ["HSE06 single point with band energies (16 atoms, 3×3×3 k-mesh, bands at 8 k-points): 26 s on 16 vCPUs (AMD EPYC).", "r²SCAN single point, 2 runs (16 atoms): 12 s (24 k-points) and 24 s (96 k-points) on 4 vCPUs (AMD EPYC).", "r²SCAN single point with band energies (16 atoms, 24 k-points, bands at 72 k-points): 14 s on 16 vCPUs (AMD EPYC).", "r²SCAN single point with band energies (16 atoms, 24 k-points, bands at 5 k-points): 12 s on 4 vCPUs (Intel Xeon).", "r²SCAN+SOC single point with band energies (16 atoms, 24 k-points, with a search for the band edges over many further k-points): 51 s on 16 vCPUs (AMD EPYC).", "Together these used 27 vCPU-minutes.", "Of these, the runs added for a study of the band edges with spin–orbit coupling (methods run: r²SCAN, r²SCAN+SOC) used 21 vCPU-minutes.", "A calculation may also rest on runs that weren't added for it."]}}